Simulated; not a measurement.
{"formula": "Ba3In4Al2", "space_group": "C2/m", "property": "optical response and colour of a metal", "method": {"name": "r²SCAN", "program": "dft", "known_error": "In our tests on 21 metals, its reflectance near 633 nm missed the measured one by 4 percentage points in the median, but by 19 to 28 in copper, TiN and AuAl₂, and in an earlier test by 38 in VN."}, "notes": ["The spectrum is that of independent particles, without local fields or spin–orbit coupling. The free electrons' damping isn't calculated, but taken as 0.1 eV. The transitions between bands are smeared by 0.1 eV, and their lifetimes, which would smooth peaks and dips, are left out.", "A reflectance is a flat surface's at normal incidence, and the colour is that of its mirror reflection in daylight. They and ε are means over polarisations. The film is free-standing and has that mean ε, and the sunlight is AM1.5G. The sphere is far smaller than the wavelength, and a value for a range is a mean over photon energy. The dip is the lowest clear local minimum from 390 to 750 nm, and its place is only rough.", "The lowest plasmon is taken as the first energy at which ε₁ rises through zero with an ε₂ under 2, or under 5 if that zero is sharp. The strongest peak of energy loss can lie far higher. Over 8 eV ε₁ often grazes zero, so the plasmon can be many eV wide, and another zero could have counted. Its energy hasn't been tested against measurement."], "values": {"unscreened_plasma_energy_of_free_electrons_eV": 2.83, "least_unscreened_plasma_energy_over_polarisations_eV": 1.66, "polarisation_of_plasmon_and_onset": "in the direction in which the crystal conducts best", "lowest_plasmon_eV": 9.82, "interband_onset_eV": null, "reflectance_percent": {"450 nm": 47, "550 nm": 35, "633 nm": 28, "650 nm": 31}, "permittivity_at_633_nm": {"ε1": 2.9, "ε2": 5.8}, "dip_in_reflectance": {"wavelength_nm": 620, "reflectance_percent": 27}, "interband_ε2": {"0.5 eV": 26, "0.75 eV": 18, "1 eV": 17, "1.25 eV": 23, "1.5 eV": 16, "2 eV": 5.7, "3 eV": 11, "5 eV": 6.0}, "colour_CIELAB": {"L*": 65, "a*": -5, "b*": -14, "C*": 15}, "sunlight_absorbed_by_an_opaque_piece_percent": 54, "daylight_through_a_10_nm_film_percent": 42, "width_of_hyperbolic_range_eV": 0.0, "absorption_of_a_small_sphere_in_water_um2_per_um3": {"400 to 700 nm": 15, "700 to 1350 nm": 7.1}, "mean_interband_ε2_from_800_to_2500_nm": 20}, "structure": {"cell": {"a": 13.375, "b": 4.77, "c": 9.813, "beta": 95.88}, "sites": [["Ba", "2a", 0, 0, 0], ["Ba", "4i", 0.3348, 0, 0.3353], ["In", "4i", 0.0579, 0, 0.3843], ["In", "4i", 0.2799, 0, 0.9374], ["Al", "4i", 0.3891, 0, 0.7201]], "relaxed_in": "r²SCAN", "starting_structure": "a calculated one from the Alexandria database"}, "ground_state": {"method": "r²SCAN", "program": "dft", "energy_above_hull_meV_per_atom": 45, "magnetic_order": "none"}, "notes_on_the_results": {"notes": ["The free electrons' plasma energy is 2.83 eV (3.4 along b, 3.2 at 32° from c and 1.7 at 38° from a). The plasmon is given for light polarised in the direction in which the crystal conducts best. That polarisation's ε₁ first rises through zero at 0.86 eV, but with an ε₂ of 24 that is too damped to count as a plasmon. The lowest zero that is sharp, or has little loss, is the plasmon at 9.82 eV.", "Up to 8 eV, the mean ε₂ of the transitions between bands has local peaks of 25 at 1.2 eV and 15 at 2.6 eV. For light polarised in the direction in which the crystal conducts best, the ε₂ of the transitions between bands is already over 1 at 0.3 eV, the lowest energy that is looked at, so no onset is given. A clear window, in which it stays under 1 just above the plasmon, is looked for only where the plasmon lies under 5 eV.", "At 633 nm, depending on the polarisation, the reflectance runs from 25 to 30%, a contrast of 6 points by the unrounded values.", "Between 0.5 and 5 eV, a small sphere of it in water absorbs with its most prominent peak at 1.84 eV, where its cross-section for each volume is 23 μm² per μm³ and ε is −2.3 + 6.7i for the polarisation that absorbs most. By 5 eV that cross-section has risen further, to 98. The sphere's plasmon needs ε₁ near −3.5 and a small ε₂.", "From 2.55 eV to 4.52 eV, ε₁ is negative for one polarisation and positive for another, and that is the widest of several such stretches. But to count as hyperbolic it has to be larger in size than ε₂ in both, and no such range is 0.05 eV wide. Within that stretch it comes nearest at 3.44 eV, where ε is −5.2 + 8.4i at 33° from c and 7.6 + 10i at 39° from a."]}, "run_times": {"this_property": ["r²SCAN single point with independent-particle optics (9 atoms, 200 k-points, 100-point k-mesh for the optics, 143 bands, k·p interpolation between the k-points): 92 s on 4 vCPUs (AMD EPYC)."]}}